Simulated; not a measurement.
{"formula": "NbCoGa", "space_group": "P6_3/mmc", "property": "Bader charges", "method": {"name": "r²SCAN, with Bader's analysis of the density", "program": "our DFT code", "known_error": "In our tests on over 100 crystals, our DFT code's and VASP's mean charges of an element differed by 0.01 e in the median, and by about 0.3 e at most, in perchlorates, where our DFT code's match a calculation with all the electrons."}, "notes": ["A Bader charge is not an oxidation state: in a salt it's usually smaller, and in an alloy it also counts how the atoms share the space.", "Our own script averages the atoms' charges, and gives any maximum of the density on a bond between two like atoms of a non-metal or metalloid to those atoms.", "Electrons between the atoms, as in an electride, count as an atom's unless the density has a maximum there.", "The remaining notes are on the crystal's structure and ground state.", "r²SCAN puts the magnetic metals Cr, Fe and Co too low in energy beside many of their compounds, so one that has been made can seem unstable, most of all where that element is among its competing phases.", "r²SCAN can give a metal moments that are too large, or that the real one lacks, and can choose the wrong order."], "caution": "The crystal's structure or ground state is in some doubt; see the notes after the results.", "values": {"mean_charges_e": {"Nb": 0.94, "Co": -0.53, "Ga": -0.42}, "mean_basin_volumes_Å3": {"Nb": 14.2, "Co": 13.7, "Ga": 14.8}}, "structure": {"cell": {"a": 4.23, "c": 5.5}, "sites": [["Nb", "2a", 0, 0, 0], ["Co", "2c", "1/3", "2/3", 0.25], ["Ga", "2d", "1/3", "2/3", 0.75]], "relaxed_in": "r²SCAN", "starting_structure": "a calculated one from the Alexandria database"}, "ground_state": {"method": "r²SCAN", "program": "our DFT code", "energy_above_hull_meV_per_atom": 124, "magnetic_order": "antiferromagnetic"}, "notes_on_the_results": {"notes": ["The remaining notes are on the crystal's structure and ground state.", "Another structure of this formula, one from Alexandria in space group P-62m, lies 67 meV per atom below the crystal.", "In its magnetic order, a distortion strains the crystal by up to 0.4% and shifts atoms by up to 0.02 Å, which is averaged out in the structure that is given."]}, "run_times": {"this_property": ["Our DFT code, r²SCAN single point with Bader charges (12 atoms, 504 k-points, spin-polarised): 28 s on 16 vCPUs (AMD EPYC)."]}}